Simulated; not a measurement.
{"formula": "Pd9AuSn2", "space_group": "P4/mmm", "property": "Mössbauer parameters", "of": {"nucleus": "119Sn"}, "method": {"name": "r²SCAN", "program": "dft", "known_error": "In our tests its isomer shifts missed 27 measured ones by 0.12 mm/s on average, and its splittings were typically a quarter off, and too large for tin(II)."}, "notes": ["The parameters are for atoms at rest. Velocities are for the γ ray of 23.87 keV. The splitting has the sign of eQVzz, for the excited level's tabulated quadrupole moment Q of −132 mb (Stone, IAEA, INDC(NDS)-0833, 2021).", "The isomer shift is against CaSnO₃ or SnO₂, from the density at the nucleus by a straight line that is fitted to the measured shifts of 27 sites. How well it ranks similar crystals hasn't been tested.", "Spin–orbit coupling is left out, which can move the gradients at and beside Au and Sn. In our tests it moved some heavy elements' by next to nothing, and Bi's in Bi₂Se₃ by over half."], "values": {"sites": {"Sn": {"isomer_shift_mm_per_s": 1.57, "quadrupole_splitting_mm_per_s": 0.16, "Vzz_1e21_V_per_m2": -1.91, "asymmetry": 0, "Vzz_axis": "along c"}}}, "structure": {"cell": {"a": 4.009, "c": 11.847}, "sites": [["Pd", "1a", 0, 0, 0], ["Pd", "2e", 0, 0.5, 0.5], ["Pd", "2g", 0, 0, 0.3341], ["Pd", "4i", 0, 0.5, 0.1675], ["Au", "1c", 0.5, 0.5, 0], ["Sn", "2h", 0.5, 0.5, 0.3297]], "relaxed_in": "r²SCAN", "starting_structure": "a calculated one from the Alexandria database"}, "ground_state": {"method": "r²SCAN", "program": "dft", "energy_above_hull_meV_per_atom": 24, "magnetic_order": "none"}, "notes_on_the_results": {"notes": ["By Löwdin's projections, Sn's valence shell holds 1.37 s and 2.51 p electrons, of which the p orbital along the axis of Vzz holds 0.86 electrons, and the two across it 0.83 each on average. These counts move charge from anions to cations, so they compare only between sites with like neighbours, and to about 0.03 electron. In our tests an imbalance of under 0.2 electron followed the gradient poorly. In a few test crystals an s electron was worth about +3.6 mm/s of shift, and a p electron −0.4."]}, "run_times": {"this_property": ["r²SCAN single point with electric field gradients (12 atoms, 968 k-points): 13 s on 16 vCPUs (AMD EPYC).", "r²SCAN single point with electric field gradients (12 atoms, 432 k-points): 29 s on 4 vCPUs (Intel Xeon).", "r²SCAN single point (12 atoms, 432 k-points): 39 s on 4 vCPUs (Intel Xeon).", "Together these used 8.0 vCPU-minutes."]}}